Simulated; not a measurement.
{"formula": "Ba3Ru2O9", "space_group": "R-3c", "property": "plasma frequency and Fermi velocity", "method": {"name": "r²SCAN", "program": "The DFT code and BoltzTraP2 26.3.1", "known_error": "In our tests on 28 metals, its plasma frequencies missed the measured ones by 13% in the median and were mostly too high, most of all in the magnets Fe and FeSn, at 1.7 and 2.6 times the measured."}, "notes": ["BoltzTraP2 interpolated the bands from 1150 irreducible k-points. The sums over the Fermi surface are at 300 K, without spin–orbit coupling. The plasma frequency is Drude's, unscreened. All electrons are taken to have one mean free path λ, which isn't calculated. Correlations that make electrons heavier are left out.", "These are the figures of the magnetic order that is given, and can change much with that order.", "The remaining notes are on the crystal's structure and ground state.", "Without a U, r²SCAN can turn an insulating oxide or halide with moments into a metal.", "r²SCAN can give a metal moments that are too large, or that the real one lacks, and can choose the wrong order."], "caution": "The crystal's structure or ground state is in some doubt; see the notes after the results.", "structure": {"cell": {"a": 10.013, "c": 13.894}, "sites": [["Ba", "18e", 0.3329, 0, 0.25], ["Ru", "12c", 0, 0, 0.1476], ["O", "18e", 0.853, 0, 0.25], ["O", "36f", 0.0003, 0.1613, 0.4126]], "relaxed_in": "r²SCAN", "starting_structure": "a calculated one from the Alexandria database"}, "values": {"plasma_frequency_eV": 0.91, "rms_fermi_velocity_1e5_m_per_s": 0.99, "resistivity_times_mean_free_path_1e-16_ohm_m2": 63.3, "lowest_plasma_frequency_eV": 0.51, "highest_plasma_frequency_eV": 1.41, "resistivity_times_mean_free_path_along_best_axis_1e-16_ohm_m2": 29.4, "resistivity_times_mean_free_path_along_worst_axis_1e-16_ohm_m2": 149, "spin_polarisation_of_current_percent": 100}, "ground_state": {"method": "r²SCAN", "program": "dft", "energy_above_hull_meV_per_atom": 0, "magnetic_order": "ferromagnetic"}, "notes_on_the_results": {"notes": ["The plasma frequency is 0.51 eV in the ab plane and 1.41 along c, with a root mean square of 0.91.", "The resistivity times λ is 149 × 10⁻¹⁶ Ω m² in the ab plane and 29.4 along c, with a harmonic mean of 63.3.", "The mean plasma frequency is 0.91 eV for the majority spin and 0.00 eV for the minority spin, which add in squares. In these sums the two spins have 0.47 and 0.00 states per eV and atom. With one relaxation time, the current's spin polarisation is 100%, in favour of the majority spin.", "The remaining notes are on the crystal's structure and ground state.", "The Ru ions lie on a symmetry axis and, by a rough count from the net moment, may have their d level partly filled. Uniform strains that split it led to no clearly lower state, but no run started from a Jahn–Teller distortion that alternates from ion to ion. So r²SCAN could have missed a gap that needs such a distortion, or an order of the orbitals or charges.", "The ground state leaves out spin–orbit coupling, which is strong on Ru, and can change or remove the moments, and with them the order and any gap."]}, "run_times": {"this_property": ["r²SCAN single point with band energies, 12 runs (28 atoms, 256 k-points, spin-polarised): from 31 s (bands at 31 k-points) to 1.7 min (bands at 320 k-points) on 16 vCPUs (AMD EPYC), summing to 15 min.", "BoltzTraP2, band interpolation and Boltzmann transport, 5 runs (28 atoms): from 3 s (12 bands, 31 irreducible k-points) to 13 s (12 bands, 1,150 irreducible k-points) on 4 vCPUs (AMD EPYC), summing to 30 s.", "Together these used 4.1 vCPU-hours."]}}